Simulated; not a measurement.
{"formula": "CuSeO4·5H2O", "space_group": "P-1", "property": "orbital make-up of the electronic states", "method": {"name": "r²SCAN+U+rVV10 (U = 3 eV on Cu), with Löwdin's projections of the states", "program": "our DFT code", "known_error": "In our tests on eleven compounds of Cr to Ni, VASP's U, which acts on other orbitals than our DFT code's, gave the d states 1 to 9 points more of the valence edge, in one made the lowest empty state another band's, and moved the d states' centre up by up to 0.4 eV and the anion's p down by up to 0.6 in the five where those were compared, while another choice of orbitals often changes a share by 10 to 60% of itself."}, "notes": ["Our DFT code projects the states on free atoms' orbitals, made orthogonal by Löwdin's method, and our own script averages over energy, so counts and shares are approximate.", "A shell's centre is the mean energy of the middle 80% of its filled states, over all its element's atoms, and its marks are the means around their 10% and 90% points. Its count includes its share of the bonds, so a formally empty shell has one too.", "What a shell has below the lowest energy that is counted, as in the 2s bands of N, O and F, is left out, so its count can be short.", "Energies are from the valence-band top, and states are counted down to −12 eV. A shell may have gaps between its marks, so its centre is a mean and needn't be a level. Weight in a distant band can pull a mark far out, and the centre too.", "The U lowers the filled states of the shell that it acts on and raises the empty ones, so these figures depend on its size.", "The shares of the highest filled and the lowest empty state are means over any states that are degenerate with them. Those within 0.3 eV can differ, since a flatter band nearby can outweigh that state.", "The rest of the states lies in shells that aren't named, such as most elements' outer s, or in no orbital, as between the atoms. Most metals' empty p shells aren't projected on, so their neighbours' counts and shares take in part of that weight.", "These states are calculated without spin–orbit coupling, which would split Se 4p.", "The remaining notes are on the crystal's structure and ground state.", "In our tests on ten oxides and oxychlorides of divalent Cu, the gap in r²SCAN with a U missed measured ones by 0.4 eV on average, and was from 1.0 too narrow to 0.4 too wide.", "r²SCAN+U+rVV10 can choose the wrong magnetic order, or give one to a crystal that really has none."], "caution": "The crystal's structure or ground state is in some doubt; see the notes after the results.", "structure": {"cell": {"a": 6.072, "b": 6.112, "c": 10.617, "alpha": 77.07, "beta": 82.06, "gamma": 72.68}, "sites": [["Cu", "1a", 0, 0, 0], ["Cu", "1g", 0, 0.5, 0.5], ["H", "2i", 0.0803, 0.1851, 0.7045], ["H", "2i", 0.1254, 0.3038, 0.086], ["H", "2i", 0.15, 0.6367, 0.888], ["H", "2i", 0.2292, 0.6063, 0.6475], ["H", "2i", 0.2257, 0.7815, 0.5116], ["H", "2i", 0.3233, 0.1851, 0.8694], ["H", "2i", 0.3005, 0.9105, 0.3066], ["H", "2i", 0.3239, 0.1752, 0.6248], ["H", "2i", 0.3373, 0.089, 0.3805], ["H", "2i", 0.4207, 0.9022, 0.8896], ["Se", "2i", 0.3849, 0.5093, 0.2147], ["O", "2i", 0.0144, 0.7277, 0.9346], ["O", "2i", 0.1561, 0.2084, 0.6175], ["O", "2i", 0.1337, 0.6924, 0.5754], ["O", "2i", 0.2059, 0.7736, 0.1836], ["O", "2i", 0.2816, 0.0366, 0.8907], ["O", "2i", 0.332, 0.3843, 0.3651], ["O", "2i", 0.3477, 0.4639, 0.8001], ["O", "2i", 0.3703, 0.3462, 0.1135], ["O", "2i", 0.3728, 0.9209, 0.3808]], "relaxed_in": "r²SCAN+U+rVV10 (U = 3 eV on Cu)", "starting_structure": "a measured one from the Crystallography Open Database"}, "values": {"filled_shells": {"Cu 3d": {"electrons_per_atom": 9.1, "centre_eV": -2.95, "lower_mark_eV": -5.4, "upper_mark_eV": -0.9}, "H 1s": {"electrons_per_atom": 0.4, "centre_eV": -7.05, "lower_mark_eV": -8.1, "upper_mark_eV": -4.0}, "Se 4p": {"electrons_per_atom": 1.4, "centre_eV": -5.42, "lower_mark_eV": -6.7, "upper_mark_eV": -3.7}, "O 2p": {"electrons_per_atom": 5.0, "centre_eV": -3.32, "lower_mark_eV": -7.5, "upper_mark_eV": -0.9}}, "shares_within_0.3_eV_of_the_valence_band_top_percent": {"O 2p": 58, "Cu 3d": 38, "the rest": 3}, "shares_within_0.3_eV_of_the_conduction_band_bottom_percent": {"Cu 3d": 74, "O 2p": 19, "H 1s": 1, "the rest": 6}, "shares_of_the_highest_filled_state_percent": {"O 2p": 60, "Cu 3d": 36, "the rest": 3}, "shares_of_the_lowest_empty_state_percent": {"Cu 3d": 74, "O 2p": 19, "H 1s": 1, "the rest": 6}, "other_spins_edge_below_the_valence_band_top_eV": 0.3, "other_spins_edge_above_the_conduction_band_bottom_eV": 1.38, "top_and_bottom_have_opposite_spins": false}, "ground_state": {"method": "r²SCAN+U+rVV10", "program": "our DFT code", "energy_above_hull_meV_per_atom": 0, "magnetic_order": "ferromagnetic", "kind_of_order_is_decided_in_this_method": false}, "notes_on_the_results": {"notes": ["The remaining notes are on the crystal's structure and ground state.", "The magnetic order is undecided, since the lowest states are too close to rank with confidence.", "The electrons with a U may settle in several states, and this is the lowest that a search found in this cell."]}, "run_times": {"this_property": ["Our DFT code, r²SCAN+U+rVV10 single point with density of states (42 atoms, 75 k-points, 600-point k-mesh for the density of states, spin-polarised): 4.4 min on 16 vCPUs (AMD EPYC)."]}}